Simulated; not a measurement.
{"formula": "TiVCu", "space_group": "P4/nmm", "property": "plasma frequency and Fermi velocity", "method": {"name": "r²SCAN", "program": "The DFT code and BoltzTraP2 26.3.1", "known_error": "In our tests on 28 metals, its plasma frequencies missed the measured ones by 13% in the median and were mostly too high, most of all in the magnets Fe and FeSn, at 1.7 and 2.6 times the measured."}, "notes": ["BoltzTraP2 interpolated the bands from 1492 irreducible k-points. The sums over the Fermi surface are at 300 K, without spin–orbit coupling, averaged over magnetic domains. The plasma frequency is Drude's, unscreened. All electrons are taken to have one mean free path λ, which isn't calculated. Correlations that make electrons heavier are left out.", "These are the figures of the magnetic order that is given, and can change much with that order.", "The remaining notes are on the crystal's structure and ground state.", "r²SCAN can give a metal moments that are too large, or that the real one lacks, and can choose the wrong order."], "caution": "The crystal's structure or ground state is in some doubt; see the notes after the results.", "values": {"plasma_frequency_eV": 2.99, "rms_fermi_velocity_1e5_m_per_s": 2.47, "resistivity_times_mean_free_path_1e-16_ohm_m2": 14.7, "lowest_plasma_frequency_eV": 1.93, "highest_plasma_frequency_eV": 3.4, "resistivity_times_mean_free_path_along_best_axis_1e-16_ohm_m2": 11.2, "resistivity_times_mean_free_path_along_worst_axis_1e-16_ohm_m2": 38.0}, "structure": {"origin_choice": 2, "cell": {"a": 3.108, "c": 8.7}, "sites": [["Ti", "2c", 0.25, 0.25, 0.2382], ["V", "2c", 0.25, 0.25, 0.5802], ["Cu", "2c", 0.25, 0.25, 0.9269]], "relaxed_in": "r²SCAN", "starting_structure": "a calculated one from the Alexandria database"}, "ground_state": {"method": "r²SCAN", "program": "dft", "energy_above_hull_meV_per_atom": 0, "magnetic_order": "antiferromagnetic"}, "notes_on_the_results": {"notes": ["The plasma frequency is 3.40 eV in the ab plane and 1.93 along c, with a root mean square of 2.99. On their own k-mesh, these sums have 0.79 states per eV and atom at the Fermi level.", "The resistivity times λ is 11.2 × 10⁻¹⁶ Ω m² in the ab plane and 38.0 along c, with a harmonic mean of 14.7.", "The remaining notes are on the crystal's structure and ground state.", "In its magnetic order, a distortion strains the crystal by up to 0.7%, which is averaged out in the structure that is given."]}, "run_times": {"this_property": ["r²SCAN single point with band energies, 11 runs (12 atoms, 512 k-points, spin-polarised): from 21 s (bands at 98 k-points) to 47 s (bands at 373 k-points) on 16 vCPUs (AMD EPYC), summing to 6.8 min.", "BoltzTraP2, band interpolation and Boltzmann transport, 4 runs (12 atoms): from 6 s (16 bands, 98 irreducible k-points) to 16 s (18 bands, 1,492 irreducible k-points) on 4 vCPUs (Intel Xeon), summing to 37 s.", "Together these used 1.9 vCPU-hours."]}}